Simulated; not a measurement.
{"formula": "La6Pd2In", "space_group": "Immm", "property": "orbital make-up of the electronic states", "method": {"name": "r²SCAN, with Löwdin's projections of the states", "program": "our DFT code", "known_error": "In our tests on 61 crystals, our DFT code and VASP agreed within 0.05 eV on a centre and 1 point on a share nine times in ten, but another choice of orbitals often changes a share by 10 to 60% of itself, and typically moves a centre by 0.1 eV, or by 0.3 for an early metal's d and 0.7 for a metal's p."}, "notes": ["Our DFT code projects the states on free atoms' orbitals, made orthogonal by Löwdin's method, and our own script averages over energy, so counts and shares are approximate.", "A shell's centre is the mean energy of the middle 80% of its filled states, over all its element's atoms, and its marks are the means around their 10% and 90% points. Its count includes its share of the bonds, so a formally empty shell has one too.", "Energies are from the Fermi level, and states are counted down to −12 eV, or −17 for La 5d, In 5s and In 5p. A shell may have gaps between its marks, so its centre is a mean and needn't be a level. Weight in a distant band can pull a mark far out, and the centre too.", "Densities of states are of both spins, and are converged to about 5%, except beside narrow peaks and in dips. Those at the Fermi level are averaged over about 0.1 eV, so beside a steep edge they take in its tail.", "The rest of the states lies in shells that aren't named, such as most elements' outer s, or in no orbital, as between the atoms. Most metals' empty p shells aren't projected on, so their neighbours' counts and shares take in part of that weight.", "The d shell of La is wide enough to take in part of the neighbours' states, so its weight in the filled states and at the Fermi level can be too high.", "The f shell of La is empty in the free atom, so its count is mixed in from other states, and its weight in the filled states and at the Fermi level depends much on the projection.", "These states are calculated without spin–orbit coupling, which would split In 5p."], "structure": {"cell": {"a": 9.762, "b": 10.67, "c": 10.94}, "sites": [["La", "8l", 0, 0.3083, 0.238], ["La", "8m", 0.1892, 0, 0.1652], ["La", "8n", 0.2916, 0.3264, 0], ["Pd", "4g", 0, 0.1975, 0], ["Pd", "4i", 0, 0, 0.3649], ["In", "2b", 0, 0.5, 0.5], ["In", "2d", 0.5, 0, 0.5]], "relaxed_in": "r²SCAN", "starting_structure": "a calculated one from the Alexandria database"}, "values": {"filled_shells": {"La 5d": {"electrons_per_atom": 2.1, "centre_eV": -1.45, "lower_mark_eV": -3.9, "upper_mark_eV": -0.2}, "La 4f": {"electrons_per_atom": 0.1, "centre_eV": -1.52, "lower_mark_eV": -3.8, "upper_mark_eV": -0.2}, "Pd 4d": {"electrons_per_atom": 9.1, "centre_eV": -3.65, "lower_mark_eV": -4.1, "upper_mark_eV": -3.1}, "In 5s": {"electrons_per_atom": 1.2, "centre_eV": -5.48, "lower_mark_eV": -5.9, "upper_mark_eV": -3.3}, "In 5p": {"electrons_per_atom": 2.2, "centre_eV": -1.44, "lower_mark_eV": -2.8, "upper_mark_eV": -0.5}}, "states_at_the_fermi_level_per_eV_per_atom": 0.85, "mean_states_per_eV_per_atom_in_ranges_from_the_fermi_level": {"−1.5 to 0 eV": 0.87, "−0.3 to 0 eV": 0.84, "0 to 0.3 eV": 1.13, "0 to 1.5 eV": 1.65}, "shares_at_the_fermi_level_percent": {"La 5d": 70, "La 4f": 8, "In 5p": 4, "Pd 4d": 3, "In 5s": 1, "the rest": 14}, "states_at_the_fermi_level_per_eV_per_atom_of_its_element": {"La 5d": 0.9, "La 4f": 0.097, "Pd 4d": 0.11, "In 5s": 0.05, "In 5p": 0.31}}, "ground_state": {"method": "r²SCAN", "program": "our DFT code", "energy_above_hull_meV_per_atom": 28, "magnetic_order": "none"}, "notes_on_the_results": {"notes": ["Within 1.5 eV of the Fermi level the density of states, per eV and atom and averaged over about 0.1 eV, is highest (2.50) at the upper end of that range. Within 1.5 eV of the Fermi level it is lowest (0.77) at −1.25 eV."]}, "run_times": {"this_property": ["Our DFT code, r²SCAN single point with density of states (18 atoms, 5×5×5 k-mesh, 9×9×9 k-mesh for the density of states): 2.4 min on 16 vCPUs (Intel Xeon)."]}}